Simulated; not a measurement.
{"formula": "ZnSi23", "space_group": "Pm-3n", "property": "band gap", "method": {"name": "HSE06, without phonons or spin–orbit coupling, but for the values that name the coupling", "program": "dft", "known_error": "In our tests on 150 semiconductors to which it gave 1 to 4 eV, HSE06 missed the measured gap by 0.3 eV on average, and was up to about 1 eV too narrow in ionic ones."}, "notes": ["HSE06's band edges were sought on its k-mesh, at points where the ground state's bands lie at or near their edges, and where its own levels pointed to a narrower gap. So a place that symmetry doesn't fix is usually taken from those bands, and is only rough.", "Coordinates of k are in the reciprocal axes of the conventional cell."], "values": {"band_gap_eV": 1.14, "gap_type": "indirect", "valence_top_at": "R", "conduction_bottom_at": "near k = (0.15, 0, 0)", "least_direct_gap_eV": 1.18, "least_direct_gap_at": "near k = (0.11, 0, 0)", "band_gap_with_spin_orbit_eV": 1.14}, "structure": {"cell": {"a": 10.199}, "sites": [["Zn", "2a", 0, 0, 0], ["Si", "6c", 0.25, 0, 0.5], ["Si", "16i", 0.1834, 0.1834, 0.1834], ["Si", "24k", 0, 0.3078, 0.1172]], "relaxed_in": "r²SCAN", "starting_structure": "a calculated one from the Alexandria database"}, "ground_state": {"method": "r²SCAN", "program": "dft", "energy_above_hull_meV_per_atom": 124, "band_gap_eV": 0.85, "magnetic_order": "none"}, "notes_on_the_results": {"notes": ["Spin–orbit coupling doesn't change the gap in r²SCAN on this structure, and so is taken not to change HSE06's."]}, "run_times": {"this_property": ["HSE06 single point with band energies (48 atoms, 3×3×3 k-mesh, bands at 5 k-points): 36 s on 32 vCPUs (AMD EPYC).", "r²SCAN+SOC single point with band energies (48 atoms, 3×3×3 k-mesh, with a search for the band edges over many further k-points): 36 s on 16 vCPUs (AMD EPYC).", "Together these used 29 vCPU-minutes.", "Of these, the runs added for a study of the band edges with spin–orbit coupling (methods run: r²SCAN+SOC) used 9.6 vCPU-minutes.", "A calculation may also rest on runs that weren't added for it."]}}